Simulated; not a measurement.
{"formula": "Sr3IrSn3", "space_group": "C2/m", "property": "Bader charges", "method": {"name": "r²SCAN, with Bader's analysis of the density", "program": "our DFT code", "known_error": "In our tests on over 100 crystals, our DFT code's and VASP's mean charges of an element differed by 0.01 e in the median, and by about 0.3 e at most, in perchlorates, where our DFT code's match a calculation with all the electrons."}, "notes": ["Sites are numbered by element in the order of the structure's list, and are given only where an element's atoms differ by 0.05 e or more.", "A Bader charge is not an oxidation state: in a salt it's usually smaller, and in an alloy it also counts how the atoms share the space.", "Our own script averages the atoms' charges, and gives any maximum of the density on a bond between two like atoms of a non-metal or metalloid to those atoms.", "Electrons between the atoms, as in an electride, count as an atom's unless the density has a maximum there.", "The values leave out spin–orbit coupling."], "values": {"mean_charges_e": {"Sr": 1.35, "Ir": -1.57, "Sn": -0.82}, "charges_of_unlike_sites_e": {"Sn1": -0.05, "Sn2": -1.33, "Sn3": -1.09}, "mean_basin_volumes_Å3": {"Sr": 21.3, "Ir": 32.0, "Sn": 38.6}}, "structure": {"cell": {"a": 11.922, "b": 4.778, "c": 15.804, "beta": 109.71}, "sites": [["Sr", "4i", 0.019, 0, 0.387], ["Sr", "4i", 0.0999, 0, 0.9188], ["Sr", "4i", 0.2436, 0, 0.2375], ["Ir", "4i", 0.2587, 0, 0.6088], ["Sn", "4i", 0.3276, 0, 0.4595], ["Sn", "4i", 0.389, 0, 0.9221], ["Sn", "4i", 0.4565, 0, 0.7566]], "relaxed_in": "r²SCAN", "starting_structure": "a calculated one from the Alexandria database"}, "ground_state": {"method": "r²SCAN", "program": "our DFT code", "energy_above_hull_meV_per_atom": 23, "magnetic_order": "none"}, "run_times": {"this_property": ["Our DFT code, r²SCAN single point with Bader charges (14 atoms, 288 k-points): 26 s on 16 vCPUs (AMD EPYC)."]}}